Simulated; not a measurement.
{"formula": "CrCoRuGe", "space_group": "F-43m", "property": "magnetocrystalline anisotropy and orbital moments", "method": {"name": "r²SCAN with spin–orbit coupling, by second variation with a local stand-in for r²SCAN's exchange–correlation kernel in the spins' response", "program": "dft", "known_error": "We haven't tested its orbital moments against measurements."}, "notes": ["Orbital moments are means over a site's atoms, within atomic spheres, in second variation, and positive where parallel to the atom's spin.", "The finest k-mesh has 729 points, with 41 empty bands and a smearing of 0.1 eV.", "The remaining notes are on the crystal's structure and ground state.", "r²SCAN puts the magnetic metals Cr, Fe and Co too low in energy beside many of their compounds, so one that has been made can seem unstable, most of all where that element is among its competing phases.", "r²SCAN can give a metal moments that are too large, or that the real one lacks, and can choose the wrong order."], "structure": {"cell": {"a": 5.854}, "sites": [["Cr", "4a", 0, 0, 0], ["Co", "4c", 0.25, 0.25, 0.25], ["Ru", "4d", 0.75, 0.75, 0.75], ["Ge", "4b", 0.5, 0.5, 0.5]], "relaxed_in": "r²SCAN", "starting_structure": "a calculated one from the Open Quantum Materials Database"}, "values": {"anisotropy_constant_MJ_per_m3": null, "spin_magnetisation_T": 0.7, "orbital_moments_μB": {"spins along a": {"Cr": -0.009, "Co": 0.029, "Ru": 0.025}}}, "ground_state": {"method": "r²SCAN", "program": "dft", "energy_above_hull_meV_per_atom": 80, "magnetic_order": "ferromagnetic"}, "notes_on_the_results": {"notes": ["Spin–orbit coupling is added to the collinear state by second variation. In r²SCAN the spin moments within atomic spheres are Cr 2.11, Co 1.19, Ru −0.18, Ge −0.04 μB.", "The crystal and its order are cubic, so to second order in the coupling no direction is favoured. The fourth-order constant that is left isn't calculated. In a metal it is usually some hundredths of a MJ/m³, but can be much more where an atom has a large orbital moment."]}, "run_times": {"this_property": ["r²SCAN single point with force-theorem magnetic anisotropy (4 atoms, 9×9×9 k-mesh, spin-polarised): 18 s on 4 vCPUs (AMD EPYC)."]}}